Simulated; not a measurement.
{"formula": "ZrRh2Si2", "space_group": "I4/mmm", "property": "optical response and colour of a metal", "method": {"name": "r²SCAN", "program": "dft", "known_error": "In our tests on 21 metals, its reflectance near 633 nm missed the measured one by 4 percentage points in the median, but by 19 to 28 in copper, TiN and AuAl₂, and in an earlier test by 38 in VN."}, "notes": ["The spectrum is that of independent particles, without local fields or spin–orbit coupling. The free electrons' damping isn't calculated, but taken as 0.1 eV. The transitions between bands are smeared by 0.1 eV, and their lifetimes, which would smooth peaks and dips, are left out.", "A reflectance is a flat surface's at normal incidence, and the colour is that of its mirror reflection in daylight. They and ε are means over polarisations. The film is free-standing and has that mean ε, and the sunlight is AM1.5G. The sphere is far smaller than the wavelength, and a value for a range is a mean over photon energy.", "The lowest plasmon is taken as the first energy at which ε₁ rises through zero with an ε₂ under 2, or under 5 if that zero is sharp. The strongest peak of energy loss can lie far higher. Over 8 eV ε₁ often grazes zero, so the plasmon can be many eV wide, and another zero could have counted. Its energy hasn't been tested against measurement."], "structure": {"cell": {"a": 3.921, "c": 9.9}, "sites": [["Zr", "2a", 0, 0, 0], ["Rh", "4d", 0, 0.5, 0.25], ["Si", "4e", 0, 0, 0.383]], "relaxed_in": "r²SCAN", "starting_structure": "a calculated one, made by putting other elements into a structure from the Materials Project or the Crystallography Open Database and relaxing it with the learned potential PET-OMat"}, "values": {"unscreened_plasma_energy_of_free_electrons_eV": 5.26, "least_unscreened_plasma_energy_over_polarisations_eV": 4.41, "polarisation_of_plasmon_and_onset": "along c", "lowest_plasmon_eV": 17.89, "interband_onset_eV": null, "reflectance_percent": {"450 nm": 44, "550 nm": 55, "633 nm": 57, "650 nm": 58}, "permittivity_at_633_nm": {"ε1": -1.1, "ε2": 20}, "interband_ε2": {"0.5 eV": 29, "0.75 eV": 25, "1 eV": 25, "1.25 eV": 23, "1.5 eV": 23, "2 eV": 20, "3 eV": 12, "5 eV": 9.1}, "plasmonic_quality_−ε1/ε2_at_633_nm": 0.05, "colour_CIELAB": {"L*": 78, "a*": 0, "b*": 10, "C*": 10}, "sunlight_absorbed_by_an_opaque_piece_percent": 42, "daylight_through_a_10_nm_film_percent": 27, "width_of_hyperbolic_range_eV": 0.0, "absorption_of_a_small_sphere_in_water_um2_per_um3": {"400 to 700 nm": 19, "700 to 1350 nm": 4.7}, "mean_interband_ε2_from_800_to_2500_nm": 24}, "ground_state": {"method": "r²SCAN", "program": "dft", "energy_above_hull_meV_per_atom": 0, "magnetic_order": "none"}, "notes_on_the_results": {"notes": ["The free electrons' plasma energy is 5.26 eV (4.4 across c and 6.6 along c). The plasmon is given for light polarised along c, where the crystal conducts best. That polarisation's ε₁ first rises through zero at 2.62 eV, but with an ε₂ of 7.3 that is too damped to count as a plasmon. The lowest zero that is sharp, or has little loss, is the plasmon at 17.89 eV.", "For light polarised along c, the ε₂ of the transitions between bands is already over 1 at 0.3 eV, the lowest energy that is looked at, so no onset is given. A clear window, in which it stays under 1 just above the plasmon, is looked for only where the plasmon lies under 5 eV.", "At 633 nm, by axis, ε is 1.4 + 26i across c and −5.9 + 10i along c.", "The absorption of a small sphere of it in water has no strong, clear peak between 0.5 and 5 eV, but rises to 44 μm² per μm³ by 5 eV. The sphere's plasmon needs ε₁ near −3.5 and a small ε₂.", "From 5.46 eV to 6.92 eV, ε₁ is negative for one polarisation and positive for another, and that is the widest of several such stretches. But to count as hyperbolic it has to be larger in size than ε₂ in both, and no such range is 0.05 eV wide. Within that stretch it comes nearest at 6.10 eV, where ε is 1.3 + 8.1i across c and −1.7 + 11i along c."]}, "run_times": {"this_property": ["r²SCAN single point with independent-particle optics (5 atoms, 864 k-points, 67 bands, k·p interpolation between the k-points): 31 s on 4 vCPUs (AMD EPYC)."]}}